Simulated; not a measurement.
{"formula": "CaMgGe", "space_group": "Pnma", "property": "point defect", "of": {"defect": "interstitial H"}, "method": {"name": "DD-RSH-CAM supercell at one k-point, with the atoms held where r²SCAN left them after a search in PBEsol, and corrected for its size", "program": "VASP 6.6.1, with our DFT code for the band gap and the permittivities, and pydefect 0.10.1 for the correction", "known_error": "Hydrogen's levels were 0.13 eV from measured ones on average in eight semiconductors."}, "notes": ["Those differ slightly, which adds to the error of any difference between the runs, and can by itself fail a check.", "Only its likeliest places were calculated, so a lower one may have been missed. Only the nearest neighbours are listed, so longer bonds may be left out.", "A shallow level's depth isn't the hybrid's own, since the model takes its mass and permittivity from the study in r²SCAN."], "caution": "Some of these results are doubtful; see the notes after them.", "values": {"host_band_gap_eV": 0.19, "stable_charges": [0, -1], "transition_levels": [{"charges": "0/-1", "above_valence_band_eV": 0.0, "below_conduction_band_eV": 0.19, "kind": "shallow acceptor"}]}, "structure": {"cell": {"a": 7.5, "b": 4.439, "c": 8.33}, "sites": [["Ca", "4c", 0.0197, 0.25, 0.1805], ["Mg", "4c", 0.1428, 0.25, 0.5634], ["Ge", "4c", 0.2691, 0.25, 0.8856]], "relaxed_in": "r²SCAN", "starting_structure": "a calculated one from the Materials Project"}, "ground_state": {"method": "r²SCAN", "program": "our DFT code", "energy_above_hull_meV_per_atom": 0, "magnetic_order": "none"}, "notes_on_the_results": {"notes": ["Charges from +1 to −1 were calculated, in a supercell of 48 atoms whose images lie 11.2 Å apart. There, at one mean-value k-point, away from Γ, VASP relaxed eleven defect structures with PBEsol, and then, with r²SCAN, the best at each charge that the defect held. A relaxation stops, often at its first step in the second functional, once it is predicted to gain under 4 meV more in the first or 8 meV in the second, and that gain is counted. One that runs out of steps may have up to 50 meV left. The size correction (after Kumagai and Oba) uses a static permittivity of 24 to 28 by axis, from our DFT code's perturbation theory with r²SCAN. That functional gives this crystal a direct gap of only 0.28 eV, so the permittivity is a rough one, from a coarse k-mesh that avoids the points of high symmetry.", "VASP then ran DD-RSH-CAM on three of the defect's structures and on the perfect cell, with the atoms held. Those are the states that were stable in r²SCAN or might become so, and the hybrid hasn't tested any other charge. The valence-band top is the perfect cell's highest level, moved by r²SCAN's step from its k-point to the true top, and the gap of 0.2 eV is DD-RSH-CAM's by our DFT code. DD-RSH-CAM's share of exact exchange falls from 100% at short range to 6% at long range, which is the inverse of the crystal's electronic permittivity, and is half way between at 0.4 Å.", "As the Fermi level rises through the gap, the defect's charge goes from 0 to −1. (0/−1) is shallow: no deeper state of its hole was found, and a hydrogen-like model with a calculated band mass of 0.3 free-electron masses binds it by under 0.01 eV. No positive state was found to be stable in the gap (though the crossing (+1/−1) lies only 0.10 eV inside the valence band).", "Counting from the valence-band top, the study from r²SCAN's energies, in HSE06's gap of 0.3 eV, has (0/−1) shallow, under 0.01 eV from the valence-band top by a hydrogen-like model.", "At a charge of −1, it has 1 Mg at 1.84 Å and 3 Ca at 2.16 to 2.29 Å.", "In DD-RSH-CAM some of the charge is in a band at a charge of 0, so that state is left out.", "These further numbers aren't settled. A state at a charge of 0 isn't counted, since some of the charge is in a band. If it is counted, then by DD-RSH-CAM's own states, at +1, 0 and −1, (0/−1) lies 0.11 eV inside the valence band. The energy of so spread a hole depends on the cell. At its one k-point, the perfect crystal's highest filled level lies 0.35 eV below the valence-band top, and the hole gains up to 0.12 eV by exchange with itself.", "The remaining notes are on the crystal's structure and ground state.", "Learned potentials relaxed some other structures of this formula and put them higher, and DFT didn't calculate them, so one may still be lower.", "In r²SCAN, a gap as narrow as this crystal's is often half the real one, or less."]}, "run_times": {"this_property": ["Our DFT code, r²SCAN DFPT permittivity and Born charges with their ground state (12 atoms, 144 k-points, further k-points of its own for the field's response): 99 s on 16 vCPUs (AMD EPYC).", "Our DFT code, RPA@r²SCAN dielectric matrix at one q-point with its ground state (12 atoms, 2 k-points, 1,157 empty bands, 150 eV screening cutoff): 21 s on 16 vCPUs (AMD EPYC).", "Our DFT code, DD-RSH-CAM single point (12 atoms, 54 k-points): 68 s on 16 vCPUs (AMD EPYC).", "Our DFT code, DD-RSH-CAM's screened stand-in single point with band energies, 3 runs (12 atoms, 54 k-points, bands at 4 k-points): 1.9 to 2.0 min each on 16 vCPUs (AMD EPYC), summing to 6.0 min.", "Our DFT code, r²SCAN single point (12 atoms, 45 k-points): 7 s on 4 vCPUs (AMD EPYC).", "Our DFT code, HSE06 single point with band energies, 2 runs (12 atoms, 54 k-points, bands at 4 k-points): 96 s to 2.0 min each on 16 vCPUs (AMD EPYC).", "Our DFT code, r²SCAN single point with band energies (12 atoms, 72 k-points, bands at 4 k-points): 12 s on 4 vCPUs (AMD EPYC).", "Our DFT code, r²SCAN DFPT permittivity and Born charges with their ground state (12 atoms, 45 k-points): 3.3 min on 16 vCPUs (AMD EPYC).", "Our DFT code, r²SCAN DFPT Γ-point phonons with their ground state (12 atoms, 45 k-points): 9.2 min on 16 vCPUs (AMD EPYC).", "pydefect, finite-size charge corrections, 13 runs: 1 to 3 s each on 4 vCPUs, summing to 23 s.", "Its runs, timed or not, include those on the perfect crystal, and the semilocal search for the defect's structures."]}}